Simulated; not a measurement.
{"formula": "RbNa2TmF6", "space_group": "R3", "property": "self-trapping of a carrier as a small polaron", "of": {"carrier": "electron"}, "method": {"name": "r²SCAN supercell at one k-point, searched from several distortions in PBEsol, with the carrier's self-interaction avoided by taking its energy from an orbital of the distorted, neutral cell and its forces from a run with a twentieth of it", "program": "VASP 6.6.1, with our DFT code for the permittivities", "known_error": "In 34 cases in oxides and halides, of which only three were free holes, it agreed with measurement on whether a carrier traps itself."}, "notes": ["Only a few of the crystal's bonds and sites were distorted, so a trap elsewhere isn't ruled out.", "The remaining notes are on the crystal's structure and ground state.", "Tm is calculated as trivalent, with its 4f electrons held in the core, so their moment and levels are left out. Its PAW file is pslibrary's, regenerated with an added f projector that was set by agreement with VASP.", "Tm's empty 4f level may really lie below the conduction band, and narrow the gap.", "The gap in r²SCAN is usually too narrow, unless a real 4f level lies inside it."], "structure": {"cell": {"a": 5.939, "c": 15.835}, "sites": [["Rb", "3a", 0, 0, 0], ["Na", "3a", 0, 0, 0.2176], ["Na", "3a", 0, 0, 0.7309], ["Tm", "3a", 0, 0, 0.5267], ["F", "9b", 0.0112, 0.3436, 0.1335], ["F", "9b", 0.1182, 0.7482, 0.2845]], "relaxed_in": "r²SCAN", "starting_structure": "a calculated one from the Alexandria database"}, "values": {"trapping_energy_eV": 0.0}, "ground_state": {"method": "r²SCAN", "program": "our DFT code", "energy_above_hull_meV_per_atom": 58, "magnetic_order_without_4f_moments": "none"}, "notes_on_the_results": {"notes": ["The supercell has 60 atoms, and its images lie 10.5 Å apart. In that cell, at one mean-value k-point, away from Γ, VASP relaxed four starting distortions with PBEsol, in which none bound the electron, and then the likeliest of them with r²SCAN. In r²SCAN, at that k-point, the undistorted cell's lowest empty orbital is 34% on Rb, 26% on F, 24% on Tm and 16% on Na, counting only what lies within spheres about the atoms, which would miss much of it if it is s-like.", "No self-trapped electron was found. From the likeliest starting structure it spread too far to count as localised in both functionals, even when the forces that it exerts on the atoms were artificially increased. So the trapping energy is given as 0. A large polaron, wider than the cell, isn't ruled out.", "A starting distortion around a single atom was calculated for Rb, Tm and Na, and for no other element. The 4f shell of Tm is frozen, so the electron can't go into it here. If it does in the real crystal, it is trapped more deeply."]}, "run_times": {"this_property": ["Our DFT code, r²SCAN single point (10 atoms, 4×4×4 k-mesh): 9 s on 4 vCPUs (Intel Xeon).", "Our DFT code, r²SCAN DFPT Γ-point phonons, permittivity and Born charges with their ground state (10 atoms, 4×4×4 k-mesh): 2.7 min on 16 vCPUs (Intel Xeon)."]}}